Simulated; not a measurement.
{"formula": "C10H22Br2N4O2", "space_group": "P-1", "property": "Bader charges", "method": {"name": "r²SCAN+rVV10, with Bader's analysis of the density", "program": "our DFT code", "known_error": "In our tests on over 100 crystals, our DFT code's and VASP's mean charges of an element differed by 0.01 e in the median, and by about 0.3 e at most, in perchlorates, where our DFT code's match a calculation with all the electrons."}, "notes": ["Sites are numbered by element in the order of the structure's list, and are given only where an element's atoms differ by 0.05 e or more.", "A Bader charge is not an oxidation state: in a salt it's usually smaller, and in an alloy it also counts how the atoms share the space.", "Our own script averages the atoms' charges, and gives any maximum of the density on a bond between two like atoms of a non-metal or metalloid to those atoms.", "The remaining notes are on the crystal's structure and ground state.", "In a crystal of molecules, the gap in r²SCAN+rVV10 was typically 35 to 45% narrower than by G₀W₀ in our tests."], "structure": {"cell": {"a": 5.119, "b": 8.01, "c": 9.551, "alpha": 108.41, "beta": 103.66, "gamma": 98.34}, "sites": [["C", "2i", 0.0424, 0.1527, 0.336], ["C", "2i", 0.1655, 0.0221, 0.7005], ["C", "2i", 0.2468, 0.1416, 0.8688], ["C", "2i", 0.3215, 0.7144, 0.788], ["C", "2i", 0.3966, 0.6307, 0.9097], ["H", "2i", 0.0224, 0.8216, 0.8804], ["H", "2i", 0.0685, 0.2466, 0.4521], ["H", "2i", 0.0969, 0.3749, 0.2687], ["H", "2i", 0.0629, 0.0985, 0.6365], ["H", "2i", 0.2436, 0.1279, 0.3298], ["H", "2i", 0.2189, 0.5281, 0.8982], ["H", "2i", 0.3161, 0.6222, 0.6746], ["H", "2i", 0.3452, 0.9982, 0.6614], ["H", "2i", 0.3668, 0.7633, 0.136], ["H", "2i", 0.4727, 0.841, 0.8193], ["H", "2i", 0.4394, 0.4372, 0.113], ["O", "2i", 0.0752, 0.1483, 0.9419], ["N", "2i", 0.0421, 0.7526, 0.7733], ["N", "2i", 0.49, 0.7627, 0.0665], ["Br", "2i", 0.2895, 0.665, 0.3601]], "relaxed_in": "r²SCAN+rVV10", "starting_structure": "a measured one from the Crystallography Open Database"}, "values": {"mean_charges_e": {"C": 0.48, "H": 0.19, "O": -1.27, "N": -1.22, "Br": -0.75}, "charges_of_unlike_sites_e": {"C1": 0.29, "C2": -0.02, "C3": 1.51, "C4": 0.28, "C5": 0.36, "H1": 0.51, "H2": 0.09, "H3": 0.47, "H4": 0.1, "H5": 0.06, "H6": 0.07, "H7": 0.09, "H8": 0.05, "H9": 0.47, "H10": 0.05, "H11": 0.08, "N1": -1.12, "N2": -1.31}, "mean_basin_volumes_Å3": {"C": 7.3, "H": 5.1, "O": 16.9, "N": 11.7, "Br": 42.3}}, "ground_state": {"method": "r²SCAN+rVV10", "program": "our DFT code", "energy_above_hull_meV_per_atom": 116, "magnetic_order": "none"}, "run_times": {"this_property": ["Our DFT code, r²SCAN+rVV10 single point with Bader charges (40 atoms, 128 k-points): 26 s on 16 vCPUs (AMD EPYC)."]}}